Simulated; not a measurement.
{"formula": "Ba4Sb4Se11", "space_group": "Pnnm", "property": "relaxed structure and formation energy", "method": {"name": "r²SCAN+rVV10", "program": "dft"}, "notes": ["A learned potential took the relaxation's first steps, and DFT finished it. No distortion of lower symmetry was looked for, except any that an order of spins or orbitals brings, so the crystal may be unstable against one.", "The values with spin–orbit coupling rest on a further run, with no atom moved. All the others leave it out.", "The hull is built from a list of measured and predicted phases of these elements, in the same method. Most of those were relaxed by a learned potential and then loosely by DFT, which in a few left the potential's cell as it was.", "A label such as Ba1 counts that element's sites, in the structure's order.", "The formation energy is relative to bcc Ba, rhombohedral Sb and trigonal Se.", "Our list of phases has no other structure of this formula, so none was compared.", "The gap in r²SCAN+rVV10 is typically 20 to 30% too narrow, by our tests."], "values": {"formation_energy_eV_per_atom": -1.224, "energy_above_hull_meV_per_atom": 0, "cohesive_energy_eV_per_atom": 3.85, "band_gap_eV": 1.35, "gap_is_direct": true, "least_direct_gap_eV": 1.35, "density_g_per_cm3": 5.5, "volume_Å3_per_atom": 30.29, "magnetic_order": "none", "formation_energy_with_spin_orbit_eV_per_atom": -1.22, "band_gap_with_spin_orbit_eV": 1.29, "least_direct_gap_with_spin_orbit_eV": 1.29, "dimensions_of_bonding": 3, "is_polar": false, "nearest_neighbours_Å": {"Se–Se": 2.39, "Sb–Se": 2.55, "Ba–Se": 3.29}, "neighbours": {"Ba1": "9 Se at 3.35 to 3.61 Å", "Ba2": "8 Se at 3.29 to 3.56 Å", "Sb1": "6 Se (3 at 2.58 to 2.59 and 3 at 3.45 to 3.46 Å) [SbSe₃ trigonal pyramid]", "Sb2": "5 Se (1 at 2.58, 2 at 2.61 and 2 at 3.42 Å) [SbSe₃ trigonal pyramid; 1 more Se at 3.71 Å]", "Sb3": "5 Se (1 at 2.55, 2 at 2.78 and 2 at 3.03 Å) [distorted SbSe₅ square pyramid]", "Sb4": "6 Se at 2.58 to 3.21 Å", "Se1": "4 Sb (2 at 2.68 and 2 at 3.45 Å, the nearest two 92° apart) and 2 Ba at 3.56 Å", "Se2": "1 Se at 2.45 Å, 1 Sb at 2.97 Å and 4 Ba (2 at 3.31 and 2 at 3.41 Å)", "Se3, Se4, Se5 and Se6": "1 Sb at 2.55 to 2.58 Å and 4 Ba at 3.29 to 3.55 Å", "Se7": "1 Se at 2.39 Å, 4 Ba at 3.39 Å and 1 Sb at 3.46 Å", "Se8": "2 Sb at 2.61 and 3.03 Å (110° apart) and 3 Ba (1 at 3.38, 1 at 3.40 and 1 at 3.61 Å)", "Se9": "4 Sb (2 at 2.59 to 2.78 and 2 at 3.21 to 3.42 Å, the nearest two 90° apart) and 1 Ba at 3.44 Å"}, "shortest_distances_of_other_pairs_Å": {"Sb–Sb": 3.7}, "lowest_mixture_of_other_formulas": [{"formula": "Ba3Sb2Se7", "space_group": "C2/c", "share_of_atoms": 0.632, "formation_energy_eV_per_atom": -1.381, "structure_is_from": "the Materials Project"}, {"formula": "BaSb2Se4", "space_group": "P2_1/c", "share_of_atoms": 0.368, "formation_energy_eV_per_atom": -0.944, "structure_is_from": "the Materials Project"}], "energy_above_that_mixture_meV_per_atom": -4}, "structure": {"cell": {"a": 8.901, "b": 28.017, "c": 9.232}, "sites": [["Ba", "8h", 0.0693, 0.2089, 0.2479], ["Ba", "8h", 0.1501, 0.5597, 0.2469], ["Sb", "4g", 0.0352, 0.9271, 0], ["Sb", "4g", 0.1365, 0.3388, 0], ["Sb", "4g", 0.3702, 0.8433, 0], ["Sb", "4g", 0.4178, 0.4361, 0], ["Se", "4e", 0, 0, 0.2991], ["Se", "4g", 0.1023, 0.4707, 0], ["Se", "4g", 0.1996, 0.1269, 0], ["Se", "4g", 0.2249, 0.765, 0], ["Se", "4g", 0.294, 0.2616, 0], ["Se", "4g", 0.3485, 0.6184, 0], ["Se", "4g", 0.3953, 0.9733, 0], ["Se", "8h", 0.0401, 0.6757, 0.2209], ["Se", "8h", 0.1795, 0.8838, 0.2052]], "relaxed_in": "r²SCAN+rVV10", "before_relaxation": {"source": "a calculated one from the Materials Project", "space_group": "Pnnm", "cell": {"a": 9.12, "b": 28.312, "c": 9.324}, "sites": [["Ba", "8h", 0.0671, 0.2091, 0.2479], ["Ba", "8h", 0.1523, 0.5594, 0.247], ["Sb", "4g", 0.0394, 0.9274, 0], ["Sb", "4g", 0.1368, 0.3393, 0], ["Sb", "4g", 0.3687, 0.843, 0], ["Sb", "4g", 0.417, 0.4362, 0], ["Se", "4e", 0, 0, 0.2983], ["Se", "4g", 0.0988, 0.47, 0], ["Se", "4g", 0.1952, 0.1258, 0], ["Se", "4g", 0.227, 0.764, 0], ["Se", "4g", 0.2903, 0.2615, 0], ["Se", "4g", 0.3506, 0.6179, 0], ["Se", "4g", 0.3988, 0.9724, 0], ["Se", "8h", 0.0385, 0.675, 0.2219], ["Se", "8h", 0.181, 0.8836, 0.2056]]}}, "notes_on_the_results": {"notes": ["Through its 9 Se, Ba1 shares faces with 5 Ba, edges with 6 Sb, and corners with 7 Ba and 2 Sb. Through its 8 Se, Ba2 shares faces with 4 Ba, edges with 2 Ba and 4 Sb, and corners with 4 Ba and 4 Sb. Through their 6 Se, Sb1 and Sb4 each share edges with 6 Ba and 4 Sb, and corners with 2 Ba and 4 Sb (Sb–Se–Sb 158 to 173°). Through their 5 Se, Sb2 and Sb3 each share edges with 4 Ba and 3 Sb, and corners with 4 Ba and 2 Sb (Sb–Se–Sb 158 to 173°).", "The relaxed crystal is itself among the listed phases, one from the Materials Project, and the Materials Project or the COD lists a sample in its space group.", "No moments survive from a start with parallel spins.", "The band gap is direct, at a point near k = (0, 0, 0.21). Here k is in the reciprocal axes of the conventional cell."], "on_the_method": {"known_error": "On compounds with a large volume per atom in our tests, it missed measured formation enthalpies by 0.06 eV per atom and volumes by 1.7% on average. Its competing phases and elements may have used any of our builds. Put on one zero, their energies agreed within 0.13 meV per atom in nine of ten, but about one magnetic run in fifty ended in another state."}}, "run_times": {"relaxation_and_ground_state": ["The learned potential PET-MAD, first guess at the structure, which DFT may not use (76 atoms): 18 s on 4 vCPUs (AMD EPYC).", "r²SCAN+rVV10 single point, 2 runs (76 atoms): 41 s (18 k-points) and 85 s (9 k-points, spin-polarised) on 16 vCPUs.", "r²SCAN+rVV10 single point (76 atoms, 9 k-points): 57 s on 4 vCPUs (AMD EPYC 9R45).", "r²SCAN+rVV10 relaxation (76 atoms, 9 k-points, 7 steps): 49 s on 16 vCPUs (AMD EPYC).", "r²SCAN+rVV10 single point with band energies (76 atoms, 9 k-points, bands at 26 k-points): 6 s on one H100 GPU.", "r²SCAN+rVV10 single point with band energies, 3 runs (76 atoms, 9 k-points): from 80 s to 3.0 min (both of those: bands at 17 k-points) on 16 vCPUs (Intel Xeon), summing to 6.8 min.", "r²SCAN+rVV10+SOC single point with band energies (76 atoms, 9 k-points, bands at 12 k-points): 3.5 min on 16 vCPUs (AMD EPYC).", "Together these used 3.6 vCPU-hours and 6 s of an H100."]}}